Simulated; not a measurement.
{"formula": "Cs3Sc2Cl9", "space_group": "R-3c", "property": "effective masses", "method": {"name": "r²SCAN+rVV10 without spin–orbit coupling or phonons, as the bare bands' conductivity masses, averaged over each edge's carriers at 300 K", "program": "The DFT code and BoltzTraP2 26.3.1"}, "notes": ["A carrier's mass is the harmonic mean over directions.", "The distance to the next band is the least at one k-point, among the states within 0.1 eV of the edge.", "A density-of-states mass gives the effective density of states at 300 K, and can lie under the conductivity mass where a band isn't parabolic.", "The remaining notes are on the crystal's structure and ground state.", "The gap of a halide in r²SCAN+rVV10 is typically 25 to 35% too narrow, by our tests."], "caution": "Some of these results are doubtful; see the notes after them.", "structure": {"cell": {"a": 12.598, "c": 17.848}, "sites": [["Cs", "18e", 0.339, 0, 0.25], ["Sc", "12c", 0, 0, 0.1518], ["Cl", "18e", 0.847, 0, 0.25], ["Cl", "36f", 0.0035, 0.1694, 0.4118]], "relaxed_in": "r²SCAN+rVV10", "starting_structure": "a measured one from the Crystallography Open Database"}, "values": {"electron_mass_mₑ": 11, "electron_masses_by_direction_mₑ": {"in the ab plane": 40, "along c": 4.5}, "electron_density_of_states_mass_mₑ": 11, "effective_density_of_conduction_states_at_300_K_per_cm3": 9.4e+20, "conduction_bottom_at": "Γ", "distance_to_the_next_conduction_band_eV": 0.0, "hole_mass_mₑ": 2.9, "hole_masses_by_direction_mₑ": {"in the ab plane": 3.0, "along c": 2.8}, "hole_density_of_states_mass_mₑ": 2.4, "effective_density_of_valence_states_at_300_K_per_cm3": 9.5e+19, "valence_top_at": "Γ", "distance_to_the_next_valence_band_eV": 0.04}, "ground_state": {"method": "r²SCAN+rVV10", "program": "dft", "energy_above_hull_meV_per_atom": 0, "magnetic_order": "none"}, "notes_on_the_results": {"notes": ["The interpolation failed our checks on a uniform k-mesh of 80 points, so these masses are from one of 200, with any finer points near the band edges."], "on_the_method": {"known_error": "We have no test on bands as narrow as its electrons', whose masses depend strongly on the functional, and whose real carriers often hop as small polarons, while in our tests the holes' masses of nine semiconductors were 13% off HSE06's."}}, "run_times": {"this_property": ["r²SCAN+rVV10 single point with band energies, 11 runs (28 atoms, 3×3×3 k-mesh): from 11 s (bands at 8 k-points) to 97 s (bands at 424 k-points) on 16 vCPUs (AMD EPYC), summing to 9.2 min.", "BoltzTraP2, band interpolation and Boltzmann transport, 2 runs (28 atoms, 24 bands): 5 s (112 irreducible k-points) and 20 s (614 irreducible k-points) on 4 vCPUs (Intel Xeon).", "Together these used 2.5 vCPU-hours."]}}